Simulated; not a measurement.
{"formula": "RhAuBi3", "space_group": "P2_1/c", "property": "electric field gradients and quadrupole couplings", "method": {"name": "r²SCAN+rVV10", "program": "dft", "known_error": "These runs use's own PAW data, which differ from the ground state's."}, "notes": ["Spin–orbit coupling is left out, which can move the gradients at and beside Au and Bi. In our tests it moved some heavy elements' by next to nothing, and Bi's in Bi₂Se₃ by over half."], "caution": "Some of these results are doubtful; see the notes after them.", "structure": {"cell": {"a": 7.006, "b": 7.343, "c": 9.954, "beta": 92.86}, "sites": [["Rh", "4e", 0.0746, 0.2466, 0.4139], ["Au", "4e", 0.28, 0.748, 0.7479], ["Bi", "4e", 0.0747, 0.0959, 0.662], ["Bi", "4e", 0.2491, 0.5591, 0.495], ["Bi", "4e", 0.4076, 0.0793, 0.3668]], "relaxed_in": "r²SCAN+rVV10", "starting_structure": "a calculated one from the Alexandria database"}, "values": {"sites": {"Rh": {"Vzz_1e21_V_per_m2": 1.37, "asymmetry": 0.25}, "Au": {"Vzz_1e21_V_per_m2": -8.81, "asymmetry": 0.29, "isotope": "197Au", "quadrupole_coupling_size_MHz": 116, "highest_NQR_line_MHz": 59.1}, "Bi1": {"Vzz_1e21_V_per_m2": 57.4, "asymmetry": 0.33, "Vzz_axis": "at 84° to its shortest bond (to Rh)", "isotope": "209Bi", "quadrupole_coupling_size_MHz": 586, "highest_NQR_line_MHz": 96.8}, "Bi2": {"Vzz_1e21_V_per_m2": 24.6, "asymmetry": 0.6, "Vzz_axis": "at 90° to its shortest bond (to Rh)", "isotope": "209Bi", "quadrupole_coupling_size_MHz": 251, "highest_NQR_line_MHz": 40.6}, "Bi3": {"Vzz_1e21_V_per_m2": -30.8, "asymmetry": 0.46, "Vzz_axis": "towards a neighbouring Rh", "isotope": "209Bi", "quadrupole_coupling_size_MHz": 315, "highest_NQR_line_MHz": 51.5}}}, "ground_state": {"method": "r²SCAN+rVV10", "program": "dft", "energy_above_hull_meV_per_atom": 62, "magnetic_order": "none"}, "notes_on_the_results": {"notes": ["The gradients are for atoms at rest. Vzz is the tensor's principal value of largest size. A coupling is the size of eQVzz/h, for the isotope's tabulated quadrupole moment Q (Stone, IAEA, INDC(NDS)-0833, 2021, and for Bi arXiv:2503.19488). A site's number counts its element's sites in the structure's order.", "By Löwdin's projections in the DFT code, Bi1's p orbital along the axis of Vzz holds 0.93 electrons, and the two across it 1.09 each on average; Bi2's p orbital along the axis of Vzz holds 1.03 electrons, and the two across it 1.07 each on average; Bi3's p orbital along the axis of Vzz holds 1.14 electrons, and the two across it 1.05 each on average. These counts move charge from anions to cations, so they compare only between sites with like neighbours, and to about 0.03 electron. In our tests an imbalance of under 0.2 electron followed the gradient poorly.", "The gradient at Au is less sure than the known error says. Those of linear gold(I) were 11 to 38% too small, and those of square-planar gold(III) up to 1.9 mm/s off, most of all where the measured one is near zero.", "At Rh and Au, a coarser mesh of k-points may change the gradient by up to a quarter, or by 0.04 × 10²¹ V/m² where it is small."]}, "run_times": {"this_property": ["r²SCAN+rVV10 single point with electric field gradients (20 atoms, 378 k-points): 2.1 min on 16 vCPUs (Intel Xeon).", "r²SCAN+rVV10 single point with electric field gradients on a coarser k-mesh as a check (20 atoms, 200 k-points): 77 s on 16 vCPUs (Intel Xeon).", "r²SCAN+rVV10 single point (20 atoms, 200 k-points): 75 s on 16 vCPUs (Intel Xeon).", "Together these used 74 vCPU-minutes."]}}